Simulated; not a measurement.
{"material": "amorphous C₅₁Si₃₂N₁₇ at 2.909 g/cm³", "family": "covalent amorphous films", "design": {"base": "C", "second": "Si", "second_percent": 32, "third": "N", "third_percent": 17, "fourth": null, "fourth_percent": 0, "packing": 100}, "nominal_atomic_percent": {"C": 51.0, "N": 17.0, "Si": 32.0}, "method": "Learned potentials (NEPs) cooled 6 melts of about 99 atoms (starting temperature 4300 to 5000 K) at 9.6 to 150 K/ps, at the design's density. Of several coolings of each, the amorphous one of lowest energy was annealed by the learned potential PET-MAD. The amorphous ones were 5 from NEP89. r²SCAN+rVV10 then relaxed each glass's atoms at 0 K. Springs hindered gas molecules from forming while it was hot, and where there is Si they also hinder any O from bonding to C or H. The density is an input. So fast a quench leaves far more dangling bonds than a real film has, and the composition may really crystallise or unmix. VASP then calculated the cells in r²SCAN+rVV10 at one k-point, without spin. A cell counts as relaxed if no force is over 0.15 eV/Å. A learned potential proposes how the ions follow a strain or a field, and directions in which it slides are pinned. That can leave one cell's modulus a fifth too high. The moduli are Voigt's averages, an upper bound. Neighbours are counted within 0.4 Å of the sum of their covalent radii but not across four-membered rings, and their means are over the atoms other than hydrogen. The mean bond length averages each kind of bond's median, and leaves out bonds to hydrogen. The formation energy is from the elements' crystals and molecules, whose runs had their own cutoff and k-meshes, with no correction. The electrons' responses are plain r²SCAN's. The spectrum is of independent electrons on a finer mesh, with the empty bands raised by HSE06's shift. The index is at 633 nm, from ε∞ in a finite field, with that spectrum's dispersion. A defect's absorption can pull a cell's index below √ε∞.", "check_against_measurements": {"summary": "Against measurements on deposited films, at their measured densities, this method's mean error, and its root-mean-square error in a change, were: Young's modulus 15% high and 31% (9 cases, and 4 with no value); index 31% high and 76% (10 cases, and 7 with no value); dielectric constant κ 4% low and 23% (13 cases, and 1 with no value). Over amorphous materials of all sorts, they were 1% high and 2% for 50 bond lengths, and 1% high and 13% for 53 coordination numbers. The index did no better than predicting no change. No formation energy or thermal conductivity was compared.", "properties": {"Young's modulus": {"bar": "missed, with an error in a change of 31%, against a bar of 22% and 143% for predicting no change", "least_change_taken_as_resolved": "37%"}, "dielectric constant κ": {"bar": "missed, with an error in a change of 23%, against a bar of 15% and 40% for predicting no change", "least_change_taken_as_resolved": "27%"}, "mean bond length": {"bar": "missed, with an error in a change of 2.7% among films, against a bar of 2% and 22% for predicting no change", "least_change_taken_as_resolved": "4%"}, "mean coordination number": {"bar": "missed, with an error in a change of 13% (15% among films), against a bar of 10% and 69% for predicting no change", "least_change_taken_as_resolved": "17%"}}, "failed": {"refractive index": "an error in a change of 76%, against a bar of 3.5% and 18% for predicting no change"}}, "caution": "Some of these results are doubtful; see the notes after them.", "density_g_per_cm3": {"mean": 2.909, "standard_error": 0.0, "cells": 5}, "youngs_modulus_gpa": {"mean": 296.082, "standard_error": 9.904, "cells": 5}, "mean_coordination": {"mean": 3.56, "standard_error": 0.014, "cells": 5}, "mean_bond_length_angstrom": {"mean": 1.741, "standard_error": 0.004, "cells": 5}, "formation_energy_ev_per_atom": {"mean": 0.053, "standard_error": 0.017, "cells": 5}, "pressure_gpa": {"mean": 0.406, "standard_error": 0.73, "cells": 5}, "reuss_lower_bound_on_youngs_modulus_gpa": 284.232, "neighbours": {"C": {"C": {"number": 2.04, "median_distance_angstrom": 1.481}, "N": {"number": 0.028, "median_distance_angstrom": 1.46}, "Si": {"number": 1.375, "median_distance_angstrom": 1.891}}, "N": {"C": {"number": 0.083, "median_distance_angstrom": 1.46}, "Si": {"number": 2.952, "median_distance_angstrom": 1.752}}, "Si": {"C": {"number": 2.189, "median_distance_angstrom": 1.891}, "N": {"number": 1.56, "median_distance_angstrom": 1.752}, "Si": {"number": 0.277, "median_distance_angstrom": 2.389}}}, "notes_on_the_results": {"remarks": ["1 of the 6 melts ended with crystallites or stacked layers, and is left out.", "Cell 1 gave no response to a field. Its ε∞ was very uneven or far too large, as a level in the gap can make it, and is left out.", "Cell 3 gave no response to a field. Its gap in r²SCAN is under 0.25 eV, which is too narrow for a finite field.", "Cell 4 gave no response to a field. Its ε∞ was very uneven or far too large, as a level in the gap can make it, and is left out.", "HSE06's highest filled and lowest empty levels at Γ, which may be a defect's, lie 0.86, 0.20, 0.66 eV apart in the cells. It puts the six levels on each side of the gap 0.56 eV further apart, on average, than r²SCAN does."]}, "run_times": ["melt and quenches on learned NEPs in LAMMPS, and an anneal on PET-MAD-S 1.6, 6 runs (96 to 104 atoms): 3,031 to 7,478 s each on 4 vCPUs (AMD EPYC, Intel Xeon).", "r²SCAN+rVV10 relaxation in VASP, 5 runs (96 to 104 atoms): 294 to 382 s each on 16 vCPUs (AMD EPYC, Intel Xeon).", "r²SCAN response to a field in VASP, 2 runs (96 to 104 atoms): 1,110 to 1,178 s each on 16 vCPUs (AMD EPYC, Intel Xeon).", "r²SCAN+rVV10 force constants in VASP, 2 runs (96 to 104 atoms): 561 to 647 s each on 16 vCPUs (AMD EPYC).", "r²SCAN+rVV10 elastic constants in VASP, 5 runs (96 to 104 atoms): 437 to 980 s each on 16 vCPUs (AMD EPYC, Intel Xeon).", "HSE06 levels in VASP, 3 runs (96 to 104 atoms): 82 to 200 s each on 16 vCPUs (AMD EPYC, Intel Xeon).", "r²SCAN optical spectrum in VASP, 3 runs (96 to 104 atoms): 276 to 413 s each on 16 vCPUs (AMD EPYC, Intel Xeon).", "r²SCAN response to a field in VASP, with no result: 51 s on 16 vCPUs (AMD EPYC)."]}